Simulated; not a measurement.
{"formula": "Li3BiS3", "space_group": "R-3", "property": "band gap", "method": {"name": "HSE06, without phonons or spin–orbit coupling, but for the values that name the coupling", "program": "dft", "known_error": "In our tests on 56 compounds of Tl, Pb or Bi, HSE06 without spin–orbit coupling missed the measured gap by 0.5 eV on average, and was usually too wide."}, "notes": ["HSE06's band edges were sought on its k-mesh, at points where the ground state's bands lie at or near their edges, and where its own levels pointed to a narrower gap. So a place that symmetry doesn't fix is usually taken from those bands, and is only rough.", "The change that spin–orbit coupling makes to the gap is from HSE06 made self-consistent with it.", "In our tests on 16 gaps under 4 eV, HSE06 with the coupling was 0.2 eV narrower than measured on average, and it can be 1 eV narrower in an ionic crystal.", "Coordinates of k are in the reciprocal axes of the conventional cell."], "structure": {"cell": {"a": 7.091, "c": 19.706}, "sites": [["Li", "18f", 0.012, 0.3057, 0.1205], ["Bi", "6c", 0, 0, 0.3284], ["S", "18f", 0.0097, 0.3682, 0.913]], "relaxed_in": "r²SCAN", "starting_structure": "a calculated one from the Materials Project"}, "values": {"band_gap_eV": 3.16, "gap_type": "indirect, but nearly direct", "valence_top_at": "zone-boundary point k = (0, 0, 1.5)", "conduction_bottom_at": "near k = (0.54, −0.21, 0.01)", "least_direct_gap_eV": 3.18, "least_direct_gap_at": "zone-boundary point k = (0, 0, 1.5)", "band_gap_with_spin_orbit_eV": 2.23, "gap_type_with_spin_orbit": "indirect", "least_direct_gap_with_spin_orbit_eV": 2.39}, "ground_state": {"method": "r²SCAN", "program": "dft", "energy_above_hull_meV_per_atom": 31, "band_gap_eV": 2.8, "band_gap_with_spin_orbit_eV": 1.89, "magnetic_order": "none"}, "run_times": {"this_property": ["HSE06 single point with band energies, 2 runs (14 atoms): 13 s (16 k-points, bands at 3 k-points) and 15 s (50 k-points, bands at 5 k-points) on 16 vCPUs (AMD EPYC).", "HSE06+SOC single point with band energies (14 atoms, 16 k-points, bands at 3 k-points): 79 s on 16 vCPUs (AMD EPYC).", "Together these used 29 vCPU-minutes."]}}